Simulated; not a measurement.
{"formula": "Ba3NI3", "space_group": "C2/m", "property": "Bader charges", "method": {"name": "r²SCAN+rVV10, with Bader's analysis of the density", "program": "our DFT code", "known_error": "In our tests on over 100 crystals, our DFT code's and VASP's mean charges of an element differed by 0.01 e in the median, and by about 0.3 e at most, in perchlorates, where our DFT code's match a calculation with all the electrons."}, "notes": ["A Bader charge is not an oxidation state: in a salt it's usually smaller, and in an alloy it also counts how the atoms share the space.", "Our own script averages the atoms' charges, and gives any maximum of the density on a bond between two like atoms of a non-metal or metalloid to those atoms.", "The values leave out spin–orbit coupling.", "The remaining notes are on the crystal's structure and ground state.", "The gap in r²SCAN+rVV10 is typically 20 to 30% too narrow, by our tests."], "values": {"mean_charges_e": {"Ba": 1.4, "N": -1.8, "I": -0.8}, "mean_basin_volumes_Å3": {"Ba": 30.8, "N": 22.3, "I": 55.3}}, "structure": {"cell": {"a": 9.543, "b": 14.145, "c": 8.577, "beta": 103.51}, "sites": [["Ba", "4i", 0.1024, 0, 0.3455], ["Ba", "8j", 0.2136, 0.3609, 0.2244], ["N", "4i", 0.1661, 0, 0.6529], ["I", "4g", 0, 0.1662, 0], ["I", "4h", 0, 0.2619, 0.5], ["I", "4i", 0.3879, 0, 0.1542]], "relaxed_in": "r²SCAN+rVV10", "starting_structure": "a calculated one from the Open Quantum Materials Database"}, "ground_state": {"method": "r²SCAN+rVV10", "program": "our DFT code", "energy_above_hull_meV_per_atom": 0, "magnetic_order": "none"}, "run_times": {"this_property": ["Our DFT code, r²SCAN+rVV10 single point with Bader charges (14 atoms, 84 k-points): 21 s on 16 vCPUs (Intel Xeon)."]}}